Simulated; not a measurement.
{"material": "Ru(0001) on MoN(10−10) (δ-MoN structure)", "family": "metal films on conducting carbides and nitrides", "design": {"metal": "Ru(0001)", "substrate": "MoN(10-10)"}, "interface": "Ru(0001) on MoN(10−10) (δ-MoN structure)", "metal_structure": "hcp", "model": "A clean film on a clean face, at 0 K. It is strained to a common cell with at least six of its atoms to a layer, and never to a smaller one or a multiple of that, even where the two lattices match, so it usually meets the face at many different sites. The work of adhesion is the work to part them, or twice the metal's surface energy if that is less. The contact angle follows from it by the Young–Dupré equation.", "method": "r²SCAN+rVV10 with PAW at 450 eV, in the DFT code. The learned potential PET-MAD searched for the face's reconstruction and the film's placing, and DFT relaxed the lowest that it found, with the ceramic's lower half held and the film's outer layers rigid. There is no dipole correction. Each material's crystal and surface energy, and an insulator's band edges, were calculated once beforehand, and aren't among this design's timed runs.", "check_against_measurements": {"summary": "The work of adhesion was compared with published wetting, mostly read at second hand (Samsonov 1980, Xiao 1996, Nicholas 1998, Frage 2002, and others). Nearly all is of liquid drops, whose works were divided by 0.78, the median ratio of the liquids' measured tensions to the calculated surface energies. Only six pairs on these crystals were scored, too few for a verdict. Changes between Ag, Cu, Co and Ni on TiN were 0.89 J/m² off, against 1.68 for predicting none. The one change of substrate was 2.7 J/m² off, against a single doubtful angle for Co on ZrN, so the least change is supported only for a change of metal. On TiN and TiC, Ag, Cu, Co and Sn came out 0.5 to 1.2 J/m² too high. Pairs that reacted in the laboratory or were disputed were left out, though some are allowed here, such as Co on TiC. The angle was not scored, and the height is unchecked. Those six are all on the rock salt structure. Two that were found later, Cu on Mo₂C and Ag on Ti₂SnC, were missed by 0.1 and 0.2 J/m². The second was calculated to wet fully, so its value is just twice silver's surface energy. The other structures are unchecked, as are films of Sb, Bi and compounds.", "properties": {"work of adhesion": {"bar": "missed, with an error in a change of 1.30 J/m² where at most 0.45 was allowed, on 4 independent changes where 8 were needed", "least_change_taken_as_resolved": "1.5 J/m²"}}}, "work_of_adhesion_J_per_m2": 3.66, "work_to_part_J_per_m2": 3.66, "work_to_part_before_sides_relax_J_per_m2": 4.13, "work_to_part_by_PET_MAD_J_per_m2": 2.63, "given_back_as_sides_relax_J_per_m2": {"film": 0.23, "ceramic": 0.24}, "contact_angle_degrees": 83, "metal_surface_energy_J_per_m2": 3.24, "ceramic_surface_energy_mean_of_both_faces_J_per_m2": 2.47, "first_layer_above_highest_ceramic_atom_angstrom": 1.68, "first_layer_to_nearest_ceramic_atom": {"Ru–N": {"least_angstrom": 2.01, "mean_angstrom": 2.26, "film_atoms": 15, "film_atoms_near_the_least": 12, "near_means_within_angstrom": 0.35}, "Ru–Mo": {"least_angstrom": 2.67, "mean_angstrom": 2.8, "film_atoms": 15, "film_atoms_near_the_least": 15, "near_means_within_angstrom": 0.35}}, "in_the_top_angstrom_of_a_cell_of_the_bare_face": "3 N and 4 Mo", "area_angstrom2": 96.7, "film_principal_strains": [0.0334, -0.009], "angle_as_laid_between_film_shortest_in_plane_bond_and_face_shortest_repeat_degrees": 16.2, "k_mesh": [3, 2, 1], "crystals": ["MoN is indexed in P63mc, with a = 5.723 Å, c = 5.630 Å, as DFT relaxed it. It started from the Crystallography Open Database's entry 1532798, which PET-MAD relaxed first."], "structure_relaxed_by_PET_MAD": {"cell_angstrom": [[-5.723, 5.63, 0.0], [-5.723, -11.26, 0.0], [0.0, 0.0, 27.958]], "elements": ["N", "N", "N", "N", "N", "N", "Mo", "Mo", "Mo", "Mo", "Mo", "Mo", "Mo", "Mo", "Mo", "Mo", "Mo", "Mo", "N", "N", "N", "N", "N", "N", "N", "N", "N", "N", "N", "N", "Mo", "Mo", "Mo", "Mo", "Mo", "Mo", "Mo", "Mo", "Mo", "Mo", "Mo", "Mo", "N", "N", "N", "N", "N", "N", "N", "N", "N", "N", "N", "N", "Mo", "Mo", "Mo", "Mo", "Mo", "Mo", "Mo", "Mo", "Mo", "Mo", "Mo", "Mo", "N", "N", "N", "N", "N", "N", "N", "N", "N", "N", "N", "N", "Mo", "Mo", "Mo", "Mo", "Mo", "Mo", "Mo", "Mo", "Mo", "Mo", "Mo", "Mo", "N", "N", "N", "N", "N", "N", "Ru", "Ru", "Ru", "Ru", "Ru", "Ru", "Ru", "Ru", "Ru", "Ru", "Ru", "Ru", "Ru", "Ru", "Ru", "Ru", "Ru", "Ru", "Ru", "Ru", "Ru", "Ru", "Ru", "Ru", "Ru", "Ru", "Ru", "Ru", "Ru", "Ru", "Ru", "Ru", "Ru", "Ru", "Ru", "Ru", "Ru", "Ru", "Ru", "Ru", "Ru", "Ru", "Ru", "Ru", "Ru", "Ru", "Ru", "Ru", "Ru", "Ru", "Ru", "Ru", "Ru", "Ru", "Ru", "Ru", "Ru", "Ru", "Ru", "Ru"], "positions_angstrom": [[-4.288, -7.074, 5.59], [-4.288, 4.186, 5.59], [-4.288, -1.444, 5.59], [-7.148, -1.434, 5.5], [-7.148, -7.064, 5.5], [-1.424, -1.434, 5.5], [-8.536, -2.805, 6.243], [-8.536, -8.435, 6.243], [-2.812, -2.805, 6.243], [-5.752, -0.058, 6.238], [-5.752, -5.687, 6.238], [-5.752, 5.572, 6.238], [-5.762, -2.807, 6.262], [-5.762, -8.437, 6.262], [-5.762, 2.823, 6.262], [-8.539, -5.682, 6.24], [-2.816, -0.052, 6.24], [-8.539, -0.052, 6.24], [-7.145, -4.247, 5.604], [-1.422, 1.383, 5.604], [-7.145, 1.383, 5.604], [-10.011, -4.239, 6.772], [-4.288, 1.391, 6.772], [-4.288, -4.239, 6.772], [-5.728, -1.382, 7.83], [-5.728, -7.012, 7.83], [-5.728, 4.248, 7.83], [-8.572, -1.468, 7.829], [-8.572, -7.098, 7.829], [-2.849, -1.468, 7.829], [-9.959, -5.621, 8.526], [-4.236, 0.009, 8.526], [-4.236, -5.621, 8.526], [-7.216, -5.609, 8.553], [-1.493, 0.021, 8.553], [-7.216, 0.021, 8.553], [-4.334, -8.477, 8.55], [-4.334, 2.782, 8.55], [-4.334, -2.847, 8.55], [-7.099, -2.838, 8.59], [-7.099, -8.467, 8.59], [-7.099, 2.792, 8.59], [-5.723, -4.354, 9.42], [-5.723, -9.984, 9.42], [-5.723, 1.276, 9.42], [-8.585, -4.176, 9.421], [-2.862, 1.454, 9.421], [-2.862, -4.176, 9.421], [-7.143, -1.463, 10.274], [-7.154, -7.071, 10.277], [-1.434, -1.451, 10.281], [-4.304, -6.985, 10.251], [-10.015, -6.993, 10.26], [-4.293, -1.376, 10.253], [-5.638, -2.833, 11.097], [-5.641, -8.463, 11.062], [-5.632, 2.812, 11.1], [-8.491, -0.011, 11.131], [-8.515, -5.625, 11.176], [-2.806, -0.01, 11.174], [-8.683, -2.799, 11.143], [-8.646, -8.431, 11.181], [-2.939, -2.815, 11.174], [-5.81, 5.568, 11.158], [-5.795, -0.053, 11.117], [-5.799, -5.68, 11.154], [-10.037, -4.26, 11.889], [-4.297, 1.367, 11.926], [-4.303, -4.302, 11.926], [-7.139, -4.148, 11.928], [-7.15, -9.817, 11.928], [-7.13, 1.439, 11.883], [-8.587, -1.395, 12.718], [-8.566, -7.014, 12.758], [-2.887, -1.415, 12.757], [-5.718, -1.362, 14.155], [-5.74, -7.067, 14.143], [-5.733, 4.222, 14.309], [-7.125, -5.613, 13.506], [-1.448, -0.025, 13.594], [-7.148, 0.021, 13.518], [-10.057, -5.64, 13.502], [-4.315, 0.009, 13.509], [-4.288, -5.664, 13.569], [-7.16, -2.76, 13.553], [-7.142, -8.444, 13.502], [-7.119, 2.845, 13.471], [-4.299, -8.439, 13.51], [-4.285, 2.852, 13.562], [-4.336, -2.814, 13.492], [-8.628, -4.223, 14.145], [-2.872, 1.418, 14.31], [-2.827, -4.187, 14.152], [-5.731, -4.215, 14.394], [-5.761, -9.885, 14.215], [-5.686, 1.468, 14.216], [-1.298, -1.717, 16.044], [-3.191, 0.136, 16.056], [-3.934, -2.439, 16.184], [-4.832, -5.121, 16.178], [-5.574, -7.696, 16.087], [-6.209, -10.321, 16.135], [-5.245, 1.89, 16.149], [-5.925, -0.759, 16.104], [-6.671, -3.347, 16.176], [-7.499, -5.968, 16.22], [-8.268, -8.544, 16.044], [-2.213, -4.392, 16.078], [-8.603, -1.404, 15.905], [-9.27, -4.07, 16.064], [-10.137, -6.729, 16.056], [-1.723, -0.258, 18.2], [-3.624, 1.617, 18.194], [-4.369, -0.971, 18.192], [-5.116, -3.592, 18.241], [-5.9, -6.264, 18.208], [-6.692, -8.868, 18.17], [-5.542, 3.495, 18.2], [-6.327, 0.846, 18.21], [-7.093, -1.752, 18.164], [-7.842, -4.378, 18.207], [-8.627, -7.045, 18.192], [-2.449, -2.868, 18.189], [-3.23, -5.532, 18.157], [-3.986, -8.122, 18.135], [-10.474, -5.138, 18.173], [-1.338, -1.769, 20.33], [-3.246, 0.107, 20.33], [-4.009, -2.52, 20.33], [-4.772, -5.147, 20.33], [-5.536, -7.774, 20.33], [-6.299, -10.402, 20.33], [-5.154, 1.984, 20.33], [-5.917, -0.643, 20.33], [-6.68, -3.271, 20.33], [-7.443, -5.898, 20.33], [-8.206, -8.525, 20.33], [-2.102, -4.397, 20.33], [-8.588, -1.394, 20.33], [-9.351, -4.021, 20.33], [-10.114, -6.648, 20.33], [-1.72, -0.268, 22.458], [-3.628, 1.609, 22.458], [-4.391, -1.019, 22.458], [-5.154, -3.646, 22.458], [-5.917, -6.273, 22.458], [-6.68, -8.9, 22.458], [-5.536, 3.485, 22.458], [-6.299, 0.858, 22.458], [-7.062, -1.769, 22.458], [-7.825, -4.397, 22.458], [-8.588, -7.024, 22.458], [-2.483, -2.895, 22.458], [-3.246, -5.523, 22.458], [-4.009, -8.15, 22.458], [-10.496, -5.147, 22.458]]}, "structure_relaxed_by_DFT": {"cell_angstrom": [[-5.723, 5.63, 0.0], [-5.723, -11.26, 0.0], [0.0, 0.0, 27.958]], "elements": ["N", "N", "N", "N", "N", "N", "Mo", "Mo", "Mo", "Mo", "Mo", "Mo", "Mo", "Mo", "Mo", "Mo", "Mo", "Mo", "N", "N", "N", "N", "N", "N", "N", "N", "N", "N", "N", "N", "Mo", "Mo", "Mo", "Mo", "Mo", "Mo", "Mo", "Mo", "Mo", "Mo", "Mo", "Mo", "N", "N", "N", "N", "N", "N", "N", "N", "N", "N", "N", "N", "Mo", "Mo", "Mo", "Mo", "Mo", "Mo", "Mo", "Mo", "Mo", "Mo", "Mo", "Mo", "N", "N", "N", "N", "N", "N", "N", "N", "N", "N", "N", "N", "Mo", "Mo", "Mo", "Mo", "Mo", "Mo", "Mo", "Mo", "Mo", "Mo", "Mo", "Mo", "N", "N", "N", "N", "N", "N", "Ru", "Ru", "Ru", "Ru", "Ru", "Ru", "Ru", "Ru", "Ru", "Ru", "Ru", "Ru", "Ru", "Ru", "Ru", "Ru", "Ru", "Ru", "Ru", "Ru", "Ru", "Ru", "Ru", "Ru", "Ru", "Ru", "Ru", "Ru", "Ru", "Ru", "Ru", "Ru", "Ru", "Ru", "Ru", "Ru", "Ru", "Ru", "Ru", "Ru", "Ru", "Ru", "Ru", "Ru", "Ru", "Ru", "Ru", "Ru", "Ru", "Ru", "Ru", "Ru", "Ru", "Ru", "Ru", "Ru", "Ru", "Ru", "Ru", "Ru"], "positions_angstrom": [[-4.288, -7.074, 5.59], [-4.288, 4.186, 5.59], [-4.288, -1.444, 5.59], [-7.148, -1.434, 5.5], [-7.148, -7.064, 5.5], [-1.424, -1.434, 5.5], [-8.536, -2.805, 6.243], [-8.536, -8.435, 6.243], [-2.812, -2.805, 6.243], [-5.752, -0.058, 6.238], [-5.752, -5.687, 6.238], [-5.752, 5.572, 6.238], [-5.762, -2.807, 6.262], [-5.762, -8.437, 6.262], [-5.762, 2.823, 6.262], [-8.539, -5.682, 6.24], [-2.816, -0.052, 6.24], [-8.539, -0.052, 6.24], [-7.145, -4.247, 5.604], [-1.422, 1.383, 5.604], [-7.145, 1.383, 5.604], [-10.011, -4.239, 6.772], [-4.288, 1.391, 6.772], [-4.288, -4.239, 6.772], [-5.728, -1.382, 7.83], [-5.728, -7.012, 7.83], [-5.728, 4.248, 7.83], [-8.572, -1.468, 7.829], [-8.572, -7.098, 7.829], [-2.849, -1.468, 7.829], [-9.959, -5.621, 8.526], [-4.236, 0.009, 8.526], [-4.236, -5.621, 8.526], [-7.216, -5.609, 8.553], [-1.493, 0.021, 8.553], [-7.216, 0.021, 8.553], [-4.334, -8.477, 8.55], [-4.334, 2.782, 8.55], [-4.334, -2.847, 8.55], [-7.099, -2.838, 8.59], [-7.099, -8.467, 8.59], [-7.099, 2.792, 8.59], [-5.723, -4.354, 9.42], [-5.723, -9.984, 9.42], [-5.723, 1.276, 9.42], [-8.585, -4.176, 9.421], [-2.862, 1.454, 9.421], [-2.862, -4.176, 9.421], [-7.141, -1.439, 10.255], [-7.16, -7.048, 10.27], [-1.431, -1.431, 10.264], [-4.306, -7.004, 10.224], [-10.02, -7.017, 10.236], [-4.292, -1.398, 10.235], [-5.688, -2.845, 11.056], [-5.658, -8.468, 11.024], [-5.648, 2.797, 11.066], [-8.536, -0.011, 11.078], [-8.542, -5.63, 11.135], [-2.829, -0.016, 11.126], [-8.639, -2.818, 11.072], [-8.622, -8.444, 11.117], [-2.905, -2.83, 11.123], [-5.806, 5.577, 11.118], [-5.789, -0.047, 11.095], [-5.774, -5.678, 11.123], [-10.034, -4.23, 11.852], [-4.295, 1.379, 11.884], [-4.299, -4.281, 11.886], [-7.158, -4.172, 11.892], [-7.151, -9.832, 11.875], [-7.144, 1.406, 11.86], [-8.595, -1.396, 12.647], [-8.585, -7.007, 12.757], [-2.885, -1.418, 12.744], [-5.713, -1.382, 14.113], [-5.756, -7.062, 14.104], [-5.738, 4.221, 14.247], [-7.142, -5.619, 13.462], [-1.434, -0.008, 13.544], [-7.155, 0.01, 13.536], [-10.07, -5.631, 13.413], [-4.325, 0.007, 13.447], [-4.299, -5.662, 13.539], [-7.171, -2.768, 13.537], [-7.139, -8.447, 13.422], [-7.118, 2.838, 13.394], [-4.3, -8.421, 13.503], [-4.296, 2.84, 13.525], [-4.317, -2.798, 13.44], [-8.638, -4.231, 14.11], [-2.866, 1.426, 14.246], [-2.847, -4.177, 14.115], [-5.734, -4.213, 14.33], [-5.764, -9.882, 14.173], [-5.694, 1.462, 14.179], [-1.302, -1.714, 15.943], [-3.174, 0.151, 15.958], [-3.941, -2.454, 16.097], [-4.803, -5.118, 16.105], [-5.57, -7.704, 16.012], [-6.215, -10.327, 16.078], [-5.222, 1.91, 16.082], [-5.936, -0.744, 16.019], [-6.668, -3.327, 16.112], [-7.484, -5.945, 16.125], [-8.281, -8.552, 15.961], [-2.206, -4.413, 16.004], [-8.592, -1.398, 15.735], [-9.262, -4.061, 16.008], [-10.128, -6.712, 15.959], [-1.72, -0.26, 18.142], [-3.611, 1.62, 18.131], [-4.366, -0.97, 18.114], [-5.113, -3.595, 18.173], [-5.906, -6.265, 18.129], [-6.688, -8.872, 18.115], [-5.536, 3.508, 18.127], [-6.313, 0.855, 18.154], [-7.081, -1.741, 18.104], [-7.837, -4.382, 18.14], [-8.602, -7.026, 18.121], [-2.44, -2.867, 18.111], [-3.222, -5.524, 18.102], [-3.981, -8.111, 18.093], [-10.477, -5.14, 18.119], [-1.335, -1.763, 20.218], [-3.243, 0.113, 20.218], [-4.006, -2.514, 20.218], [-4.769, -5.141, 20.218], [-5.532, -7.768, 20.218], [-6.295, -10.396, 20.218], [-5.151, 1.99, 20.218], [-5.914, -0.637, 20.218], [-6.677, -3.264, 20.218], [-7.44, -5.892, 20.218], [-8.203, -8.519, 20.218], [-2.098, -4.39, 20.218], [-8.585, -1.388, 20.218], [-9.348, -4.015, 20.218], [-10.111, -6.642, 20.218], [-1.717, -0.262, 22.346], [-3.624, 1.615, 22.346], [-4.388, -1.013, 22.346], [-5.151, -3.64, 22.346], [-5.914, -6.267, 22.346], [-6.677, -8.894, 22.346], [-5.532, 3.491, 22.346], [-6.295, 0.864, 22.346], [-7.058, -1.763, 22.346], [-7.822, -4.39, 22.346], [-8.585, -7.018, 22.346], [-2.48, -2.889, 22.346], [-3.243, -5.516, 22.346], [-4.006, -8.144, 22.346], [-10.492, -5.141, 22.346]]}, "run_times": ["search of a film's placings with PET-MAD (156 atoms): 147 s on 16 vCPUs (AMD EPYC).", "r²SCAN+rVV10 relaxation of a slab, 5 runs (60 to 156 atoms): 50 to 567 s each on 16 vCPUs (AMD EPYC, Intel Xeon)."]}